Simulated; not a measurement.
{"formula": "C6H10Cu4I4N8S2", "space_group": "P-1", "property": "spin–orbit splittings at the band edges", "method": {"name": "r²SCAN with spin–orbit coupling", "program": "dft", "known_error": "In our tests on 11 semiconductors with no atom heavier than tellurium, r²SCAN's split-off energies were typically 5% under the measured ones (in Carrier and Wei, arXiv:cond-mat/0403409), while its gaps are usually too narrow, and its spin splittings have had only one test against measurement (Sakano et al., arXiv:1205.3005)."}, "notes": ["The bands, and so the gap, were made self-consistent with spin–orbit coupling, with no atom moved.", "The crystal has an inversion, which with time reversal keeps every level twofold, so no band's spins are split.", "Coordinates of k are in the reciprocal axes of the conventional cell.", "The remaining notes are on the crystal's structure and ground state.", "r²SCAN binds monovalent Cu in halides too weakly against divalent Cu and the metal, by 0.3 to 0.5 eV for each Cu atom in our tests against measurement. So it makes the real CuCl, CuBr and CuI unstable, and halides with less Cu too stable.", "r²SCAN+rVV10 puts Cu's and Ag's filled d levels too high, so such a compound's gap is typically 0.6 to 1.1 eV too narrow, and can close."], "values": {"r²SCAN_gap_without_the_coupling_eV": 1.89, "r²SCAN_gap_with_the_coupling_eV": 1.84, "valence_top_at": "zone-boundary point k = (0, 0, 0.5)", "conduction_bottom_at": "zone-boundary point k = (0.5, 0, −0.5)", "valence_spin_splitting_meV": 0, "valence_spin_splitting_coefficient_α_eV_Å": 0, "conduction_spin_splitting_meV": 0, "conduction_spin_splitting_coefficient_α_eV_Å": 0}, "structure": {"cell": {"a": 7.854, "b": 8.137, "c": 9.02, "alpha": 111.48, "beta": 98.59, "gamma": 107.79}, "sites": [["Cu", "2i", 0.0302, 0.3476, 0.4561], ["Cu", "2i", 0.3758, 0.5871, 0.526], ["C", "2i", 0.0419, 0.9909, 0.076], ["C", "2i", 0.2677, 0.0414, 0.8169], ["C", "2i", 0.4184, 0.6919, 0.0044], ["N", "2i", 0.2149, 0.8605, 0.7051], ["N", "2i", 0.3738, 0.8284, 0.7012], ["N", "2i", 0.456, 0.1147, 0.8769], ["N", "2i", 0.4803, 0.0189, 0.1975], ["H", "2i", 0.1125, 0.129, 0.1857], ["H", "2i", 0.1425, 0.9238, 0.0563], ["H", "2i", 0.2863, 0.6948, 0.9508], ["H", "2i", 0.3935, 0.5997, 0.0681], ["H", "2i", 0.4816, 0.6399, 0.9067], ["S", "2i", 0.1329, 0.1722, 0.8758], ["I", "2i", 0.1046, 0.5512, 0.2808], ["I", "2i", 0.3134, 0.2676, 0.5488]], "relaxed_in": "r²SCAN+rVV10", "starting_structure": "a measured one from the Crystallography Open Database"}, "ground_state": {"method": "r²SCAN+rVV10", "program": "dft", "energy_above_hull_meV_per_atom": 287, "magnetic_order": "none"}, "notes_on_the_results": {"notes": ["Without the coupling, neither edge is a threefold level that lies clear of the other bands, so no split-off energy is given."]}, "run_times": {"this_property": ["r²SCAN single point, 2 runs (34 atoms): 9 s (3×3×3 k-mesh) and 22 s (80 k-points) on 16 vCPUs (AMD EPYC).", "r²SCAN single point with band energies, 3 runs (34 atoms, 3×3×3 k-mesh): from 11 s (bands at 15 k-points) to 28 s (bands at 106 k-points) on 16 vCPUs (AMD EPYC), summing to 54 s.", "r²SCAN+SOC single point with band energies (34 atoms, 3×3×3 k-mesh, with a search for the band edges over many further k-points): 39 s on 16 vCPUs (AMD EPYC).", "Together these used 33 vCPU-minutes."]}}